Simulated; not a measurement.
{"material": "perovskite CaTiO₃ with 1 Al for Ti and 1 Nb for Ti in 8 formula units, in the lowest arrangement found, stress-free", "wanted": "its permittivity, soft modes and gap, as a capacitor's dielectric", "series": ["perovskite ATiO₃ with 1 Al for Ti and 1 Nb for Ti in 8 formula units, in the lowest arrangement found, stress-free: A changes", "perovskite CaTiO₃ with 1 M for Ti and 1 Nb for Ti in 8 formula units, in the lowest arrangement found, stress-free: M changes", "perovskite CaTiO₃ with 1 Al for Ti and 1 M for Ti in 8 formula units, in the lowest arrangement found, stress-free: M changes", "perovskite CaTiO₃ with 1 Al for Ti in 8 formula units, made neutral, in the lowest arrangement found, stress-free: what makes it neutral changes"], "method": "Plane-wave PAW DFT in VASP 6.6.1 (a patched build, r10), at 0 K and without spin, in a neutral periodic cell, Ca₈Ti₆AlNbO₂₄. It has a cutoff of 600 eV, mostly the GW potentials, a correction for Pulay stress, and 8 k-points, moved a quarter of a step off Γ. The learned potential PET-MAD relaxed all 3 distinct arrangements of the added and missing atoms. It then searched for distortions from 40 shaken starts, and PBEsol relaxed its lowest 3 minima and went on from the lowest. Each functional relaxed the atoms and the lattice itself, and went on downhill wherever a vibration at Γ was unstable, alone or with a strain, whose stiffness was taken from the learned potential. So only distortions with this cell's period were tried. Force constants are by central differences: along all 117 directions in PBEsol, and along the soft and polar ones (21 in r²SCAN+rVV10 and 21 in the LDA) in the others, with PBEsol's between the rest. Optical permittivities and Born charges are by perturbation theory, which VASP doesn't have for meta-GGAs. So each permittivity that is labelled r²SCAN+rVV10 has that functional's structure and forces, but PBEsol's optical part and Born charges on that structure. For fields of 1 MV/cm, the atoms are relaxed at fixed strain under the field's forces on their zero-field Born charges, with the symmetry that the field leaves. Gaps are on a finer mesh through Γ. A hybrid's is for the r²SCAN+rVV10 structure, as PBEsol's gap there plus the hybrid's change from it on a coarse mesh. The dielectric-dependent hybrid is PBE0 with its share of exact exchange set to 1 over PBEsol's mean optical permittivity there.", "definitions": "Permittivities are relative and at fixed strain, for one domain with classical ions at 0 K, and have no part from moving walls, hopping defects or carriers. a, b and c are the conventional axes of the ideal perovskite structure, as this cell deforms them. Where it shears them, values along a, b and c are along the three perpendicular directions that lie nearest to them. A mean is a third of the trace. A numerical range is for every force constant being 0.1 eV/Å² stiffer or softer, and a permittivity is given as over a value where a direction that carries a dipole is too flat to resolve. The permittivity between two fields is the change in electric displacement over the change in field, each applied to the relaxed cell. An axis's soft mode is the lowest transverse vibration that gives at least a tenth of the ions' permittivity along it, or else the one that gives most. Where several give about a tenth, a slight change in the forces can change which that is. A negative frequency is an imaginary one. A polar distortion is one that allows a polarisation which the ions on their ideal sites wouldn't, and may be only a dopant's off-centring. Shifts are from the nearest ideal sites, less the anions' mean shift. Their polarisation has no part from the electrons, and includes that of the atoms that move around a dopant or vacancy, which isn't ferroelectricity. Space groups hold within 0.012 Å, and coordinations are Hoppe's effective ones. A cell's framework is the bonds of the cations on Ti's sites, up to 1.3 times each one's mean length. The cell counts as its phase while it keeps most of the ideal framework's bonds, gains few others, and keeps roughly its shape, so it may be tilted, distorted, or rebuilt around a dopant.", "known_errors": ["Against measurements, where the first method is judged by marks that were set beforehand. In these checks alone, a cell with any polar distortion counts as having a 1/ε of 0, since none of the measured crystals is ferroelectric.", "1/ε of titanates and KTaO₃ at room temperature, in r²SCAN+rVV10, PBEsol and the LDA: 5 values are off by a mean 46%, 61% and 32%, or with signs −43%, −61% and −12% (mark 20%). That misses. Scored again afterwards, with each polar cell's own permittivity: 5 values are off by a mean 36%, 42% and 32%, or with signs −33%, −41% and −12%.", "1/ε of rutile, titanates and BaZrO₃ under 50 K, in r²SCAN+rVV10, PBEsol and the LDA: 6 values are off by a mean 32%, 49% and 31%, or with signs −27%, −49% and −2.7% (mark 20%). That misses.", "1/ε between undoped oxides or their axes, in r²SCAN+rVV10, PBEsol and the LDA: 20 changes are off by 23%, 24% and 26% of their mean size (mark 50%); the sign is right in 20, 20 and 20 of 20 (mark 80%). That passes. Scored again afterwards, with each polar cell's own permittivity: 20 changes are off by 24%, 26% and 26% of their mean size; the sign is right in 20, 19 and 20 of 20.", "1/ε with doping or alloying, in rutile, perovskites and MgO, where Al in rutile has only a sign, in r²SCAN+rVV10, PBEsol and the LDA: 7 changes are off by 132%, 122% and 136% of their mean size (mark 50%); the sign is right in 8, 5 and 7 of 10 (mark 80%). That misses. Scored again afterwards, with each polar cell's own permittivity: 7 changes are off by 62%, 72% and 63% of their mean size; the sign is right in 8, 6 and 7 of 10.", "Whether a crystal, alloy or strained film is ferroelectric when cold, in r²SCAN+rVV10, PBEsol and the LDA: it's right in 17, 15 and 17 of 19 (mark 80%). That passes.", "SrTiO₃'s permittivity between ±1 MV/cm at room temperature, from a fit that is probably extrapolated, and which of two directions in rutile a field lowers more, in r²SCAN+rVV10, PBEsol and the LDA: 1 value is off by 39%, 54% and 17%, or with signs 39%, 54% and 17% (mark 30%); the sign is right in 1, 1 and 1 of 1 (mark 100%). That misses.", "Undoped oxides' soft modes at room temperature, in r²SCAN+rVV10, PBEsol and the LDA: 11 values are off by a mean 17%, 27% and 15%, or with signs −14%, −27% and −9% (mark 15%). That misses.", "Undoped oxides' lattice constants at room temperature, in r²SCAN+rVV10, PBEsol and the LDA: 12 values are off by a mean 0.2%, 0.3% and 1.2%, or with signs −0.2%, −0.3% and −1.2% (mark 0.5%). That passes.", "Undoped oxides' optical permittivity, which for the first method is PBEsol's on its structure, in r²SCAN+rVV10, PBEsol and the LDA: 7 values are off by a mean 15%, 16% and 15%, or with signs 15%, 16% and 15% (mark 10%). That misses.", "Undoped oxides' gaps, mostly optical ones, in HSE06, the dielectric-dependent hybrid, r²SCAN+rVV10, PBEsol and the LDA: 18 values are off by a mean 8%, 6%, 29%, 42% and 40%, or with signs −2.6%, 3.0%, −29%, −42% and −40% (mark 10%); 11 changes are off by 38%, 20%, 38%, 48% and 43% of their mean size (mark 50%); the sign is right in 10, 11, 10, 9 and 10 of 11 (mark 80%). That passes.", "Undoped CaTiO₃'s permittivity in r²SCAN+rVV10 is about 290 to 590 along its axes, against a measured 170 at room temperature (quoted by Železný and others).", "A ferroelectric cell's permittivity is that of one frozen domain. So a dopant or strain that makes it more polar can lower it here, and yet raise it at room temperature, by bringing the Curie point nearer. No such permittivity has a check against measurements.", "A finer k-mesh moved a soft mode's force constant by up to 0.1 eV/Å² in rutile, anatase and SrTiO₃, which is about 3% of a permittivity of 100, and 30% of one of 1,000. Equivalent axes can differ by as much. Four cases were repeated whole on finer meshes, which moved their gaps by under 1%.", "In the first 63 repeats in Quantum ESPRESSO, with other potentials, PBEsol's 1/ε differed by a median 3%. Soft crystals differed more: KTaO₃'s permittivity was about 330 here and 2,500 there, and BaO's 109 and 75.", "A doped cell is one arrangement, and not an average over them. So the arrangement, and the cell's shape, can decide the sign of a change, and of a trend with the share.", "The learned potential slightly favours polar forms. Of the first 135 cells that were searched again from another seed, two ended lower, by 1 and 4 meV per formula unit. "], "doubts": ["Some of these results are doubtful; see the notes after them."], "static_permittivity_along_a_b_c": {"r²SCAN+rVV10": [236, 181, 211], "PBEsol": [402, 252, 327], "LDA": [125, 111, 122]}, "mean_static_permittivity": {"r²SCAN+rVV10": 209, "PBEsol": 327, "LDA": 119}, "principal_static_permittivities": {"r²SCAN+rVV10": [142, 194, 293], "PBEsol": [176, 324, 480], "LDA": [94.6, 119, 144]}, "optical_permittivity_along_a_b_c": {"PBEsol on the r²SCAN+rVV10 structure": [5.88, 5.88, 5.88], "PBEsol": [5.87, 5.87, 5.88], "LDA": [5.88, 5.89, 5.89]}, "along a (the most polarisable axis in PBEsol)": {"static_permittivity's_numerical_range": {"r²SCAN+rVV10": [210, 270], "PBEsol": [325, 540], "LDA": [118, 133]}, "permittivity_between_fields_of_±1_MV_per_cm": {"r²SCAN+rVV10": 136, "PBEsol": 147, "LDA": 103}, "polarisation_gained_in_each_field_uC_per_cm2": {"r²SCAN+rVV10": [11.96, 11.96], "PBEsol": [12.89, 12.89], "LDA": [9.01, 9.01]}, "energy_stored_in_each_field_J_per_cm3": {"r²SCAN+rVV10": [4.84, 4.84], "PBEsol": [4.73, 4.73], "LDA": [4.06, 4.06]}}, "soft_mode_along_a_b_c_per_cm": {"r²SCAN+rVV10": [71, 71, 71], "PBEsol": [51, 51, 60], "LDA": [95, 98, 97]}, "its_share_of_the_ions'_permittivity": {"r²SCAN+rVV10": [0.52, 0.35, 0.27], "PBEsol": [0.72, 0.26, 0.62], "LDA": [0.23, 0.21, 0.12]}, "the_cell's_lowest_and_highest_optical_vibration_per_cm": {"PBEsol": [51, 822]}, "gap_eV": {"r²SCAN+rVV10": 2.6, "PBEsol": 2.25, "LDA": 2.28, "HSE06": 3.72, "dielectric-dependent hybrid": 3.75}, "dielectric-dependent_hybrid's_share_of_exact_exchange": 0.17, "space_group": {"r²SCAN+rVV10": "P-1", "PBEsol": "P-1", "LDA": "P-1"}, "a_b_c_A": {"r²SCAN+rVV10": [3.81, 3.803, 3.807], "PBEsol": [3.808, 3.798, 3.805], "LDA": [3.772, 3.76, 3.768]}, "angles_deg": {"r²SCAN+rVV10": [90.0, 90.7, 90.0], "PBEsol": [90.1, 90.9, 90.0], "LDA": [90.0, 91.0, 90.0]}, "volume_per_formula_unit_A3": {"r²SCAN+rVV10": 55.16, "PBEsol": 55.01, "LDA": 53.44}, "mean_polar_shift_of_Ti_along_a_b_c_A": {"r²SCAN+rVV10": [0.0, 0.0, 0.0], "PBEsol": [0.0, 0.0, 0.0], "LDA": [0.0, 0.0, 0.0]}, "mean_angle_at_the_anions_that_join_octahedra_deg": {"r²SCAN+rVV10": 155.0, "PBEsol": 154.4, "LDA": 153.6}, "what_explains_them_in_r²SCAN+rVV10": {"by_element": {"Ca": {"mean_bond_A": 2.472, "shortest_bond_A": 2.323, "coordination": 7.8, "largest_shift_A": 0.3, "mean_PBEsol_born_charge_along_a_b_c_e": [2.48, 2.46, 2.48]}, "Ti": {"mean_bond_A": 1.952, "shortest_bond_A": 1.934, "coordination": 6.0, "largest_shift_A": 0.0, "mean_PBEsol_born_charge_along_a_b_c_e": [6.67, 6.72, 6.73]}, "Al": {"mean_bond_A": 1.916, "shortest_bond_A": 1.908, "coordination": 6.0, "largest_shift_A": 0.0, "mean_PBEsol_born_charge_along_a_b_c_e": [3.93, 3.92, 3.88]}, "Nb": {"mean_bond_A": 1.975, "shortest_bond_A": 1.974, "coordination": 6.0, "largest_shift_A": 0.0, "mean_PBEsol_born_charge_along_a_b_c_e": [7.98, 7.87, 7.79]}, "O": {"largest_shift_A": 0.53, "mean_PBEsol_born_charge_along_a_b_c_e": [-2.99, -2.99, -2.99]}}, "framework's_bonds": {"ideal": 48, "lost": 0, "new": 0}, "valence_edge": {"over_the_mean_potential_at_the_oxygen_cores_eV": 122.06, "elements'_shares": {"O": 0.95}}, "conduction_edge": {"over_the_mean_potential_at_the_oxygen_cores_eV": 124.66, "elements'_shares": {"Ti": 0.77, "Nb": 0.17, "O": 0.05}}}, "changes": {"from": "perovskite CaTiO₃, stress-free", "1000 over the mean static permittivity": {"r²SCAN+rVV10": 2.8, "PBEsol": 2.9, "LDA": 3.2, "methods_agree_on_the_sign": "yes", "note": "In PBEsol this change is only an estimate, since a direction in the cell that it's compared with is too flat to resolve. With a force constant of 0.02 eV/Å² there, 1000 over that cell's permittivity is 0.2, but it could be from 0 to 0.9."}, "the permittivity between fields of ±1 MV/cm along the most polarisable axis": {"r²SCAN+rVV10": -55.0, "PBEsol": -61.0, "LDA": -46.0, "methods_agree_on_the_sign": "yes"}, "the gap, in eV": {"r²SCAN+rVV10": -0.24, "PBEsol": -0.18, "LDA": -0.14, "HSE06": -0.25, "dielectric-dependent hybrid": -0.11, "methods_agree_on_the_sign": "yes"}}, "r²SCAN+rVV10_structure": {"cell_A": [[7.62, 0.0, -0.05], [0.0, 7.606, -0.003], [-0.05, -0.003, 7.614]], "fractional_positions": {"Ca": "0.9862 0.0107 0.0047; 0.9986 0.0089 0.5320; 0.0288 0.4909 0.9747; 0.0274 0.4901 0.4863; 0.4726 0.0099 0.0137; 0.4712 0.0091 0.5253; 0.5014 0.4911 0.9680; 0.5138 0.4893 0.4953", "Ti": "0.2500 0.2500 0.2500; 0.2500 0.7500 0.2500; 0.2500 0.7500 0.7500; 0.7500 0.2500 0.2500; 0.7500 0.2500 0.7500; 0.7500 0.7500 0.7500", "Al": "0.2500 0.2500 0.7500", "Nb": "0.7500 0.7500 0.2500", "O": "0.2826 0.2793 0.9986; 0.9982 0.2967 0.2148; 0.2141 0.9986 0.2099; 0.2174 0.2207 0.5014; 0.0017 0.2231 0.7810; 0.2796 0.0020 0.7728; 0.2976 0.7191 0.0019; 0.9996 0.7013 0.2019; 0.2859 0.5014 0.2901; 0.2024 0.7809 0.4981; 0.9989 0.7798 0.7955; 0.2204 0.4980 0.7272; 0.7179 0.2021 0.0013; 0.5018 0.2033 0.2852; 0.8099 0.0003 0.2856; 0.7821 0.2979 0.4987; 0.4983 0.2769 0.7190; 0.7309 0.9987 0.6961; 0.7049 0.8005 0.9992; 0.5004 0.7987 0.2981; 0.6901 0.4997 0.2144; 0.7951 0.6995 0.5008; 0.5011 0.7202 0.7045; 0.7691 0.5013 0.8039"}}, "notes_on_the_results": {"doubts": ["In PBEsol a vibration that carries a dipole is so soft that the static permittivity along a (the most polarisable axis in PBEsol) is uncertain by more than 20%.", "The functionals differ more than twofold on the static permittivity along a (the most polarisable axis in PBEsol)."]}, "run_times": ["a search with the learned potential PET-MAD (40 atoms): 253 s on 16 vCPUs (AMD EPYC).", "PBEsol relaxation in VASP, 4 runs (40 atoms): 172 to 347 s each on 32 vCPUs (AMD EPYC, Intel Xeon).", "PBEsol forces on displaced atoms in VASP, 8 runs (40 atoms): 1,480 to 1,922 s each on 32 vCPUs (AMD EPYC).", "r²SCAN+rVV10 relaxation in VASP (40 atoms): 1,337 s on 32 vCPUs (Intel Xeon).", "PBEsol permittivity and Born charges by perturbation theory in VASP, 2 runs (40 atoms): 1,263 to 1,381 s each on 32 vCPUs (AMD EPYC).", "r²SCAN+rVV10 forces on displaced atoms in VASP, 6 runs (40 atoms): 997 to 1,282 s each on 32 vCPUs (AMD EPYC).", "r²SCAN+rVV10 relaxation under constant forces in VASP, 2 runs (40 atoms): 1,058 to 1,702 s each on 32 vCPUs (AMD EPYC).", "r²SCAN+rVV10 levels on a fine mesh in VASP (40 atoms): 900 s on 32 vCPUs (AMD EPYC).", "PBEsol relaxation under constant forces in VASP (40 atoms): 711 s on 32 vCPUs (AMD EPYC).", "PBEsol levels on a fine mesh in VASP, 2 runs (40 atoms): 485 to 563 s each on 32 vCPUs (AMD EPYC, Intel Xeon).", "LDA relaxation in VASP (40 atoms): 399 s on 32 vCPUs (Intel Xeon).", "LDA forces on displaced atoms in VASP, 2 runs (40 atoms): 1,318 to 1,332 s each on 32 vCPUs (AMD EPYC).", "LDA permittivity and Born charges by perturbation theory in VASP (40 atoms): 1,367 s on 32 vCPUs (AMD EPYC).", "LDA relaxation under constant forces in VASP (40 atoms): 424 s on 32 vCPUs (AMD EPYC).", "LDA levels on a fine mesh in VASP (40 atoms): 562 s on 32 vCPUs (AMD EPYC).", "HSE06 single point in VASP (40 atoms): 732 s on 32 vCPUs (AMD EPYC).", "dielectric-dependent hybrid single point in VASP (40 atoms): 634 s on 32 vCPUs (AMD EPYC)."]}